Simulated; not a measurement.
{"property": "formation energy and charge levels of a defect in a 2D semiconductor or insulator", "host": "monolayer WSe₂ (2H)", "formula": "WSe2", "defect": "Te on a site of Se beside Te on a site of Se across the layer", "symbol": "Te_Se–Te_Se(across)", "series": ["Atoms on a site of Se, beside another of the same across the layer, in monolayer WSe₂, with what is put in changing", "Monolayers with Te on the site of an anion beside Te on the site of an anion across the layer, with the host changing"], "method": "Plane-wave PAW DFT in our DFT code, on a free-standing monolayer that repeats only in its plane, with no symmetry and no vibrations. r²SCAN+rVV10 made 61 rough relaxations in a cell of 48 sites at one k-point, from different sites, remade bonds, random moves and net spins, and from the lowest neutral shapes among 120 relaxations in a learned potential. The search had no starts from the learned potential PET-MAD. In 3,051 other cases its starts gave a neutral form over 0.1 eV (4% of a typical gap) below the other first starts' in 1.0%, and such a form of another defect in 2.4%. That test covered only neutral states. r²SCAN+rVV10 relaxed the lowest few at each charge in the main cell of 108 sites at Γ, and HSE06, which has no dispersion here, relaxed the lowest few of those, and each charge's shape at the next. r²SCAN+rVV10 also tried HSE06's lowest. rev-vdW-DF2 relaxed only r²SCAN+rVV10's lowest, or failing that HSE06's. Each of these three functionals has its own lattice, which is held. Forces were brought under 0.025 eV/Å. The charges from −2 to +2 were tried. The screened hybrid is a single point on HSE06's structure. It is r²SCAN with a share of exact exchange that follows the sheet's calculated screening, from 6% at short range to 100% at long range. Spin–orbit coupling is only in the values that name it, which are single points with any moment along the normal. Each listed charge's lowest state in the main cell was tested by our DFT code's search for lower electronic states. A charged cell is corrected to a lone defect by our own form of the dielectric-slab correction (after Komsa and others, Phys. Rev. X 4, 031044), with r²SCAN+rVV10's static polarisabilities and the far atoms' potentials.", "lab_check_and_known_error": "This kind missed its lab check for levels, sites and ionisation energies, and passed it for the type of doping. The levels were measured by tunnelling in Mo and W dichalcogenides on substrates, while these sheets are free, and are themselves uncertain by 0.1 to 0.35 eV. With spin–orbit shifts added, HSE06's one-electron levels missed 21 measured depths by 0.30 eV on average (14% of the gap, against a mark of 10%), mostly by being shallower, and ordered 87% of clearly different pairs rightly. Its charge transition levels missed 12 by 0.29 eV (15%), the screened hybrid's by 0.27 (14%), and both ordered only 55% rightly. HSE06 had the measured type of doping in 24 of 26 cases, and the site, shape or spin in 10 of 14, some of them measured on thicker crystals, and two hosts' ionisation energies missed by 3% on average. Before doubtful measurements were set aside those were 25 of 29, 10 of 15 and, for three hosts, 6%. No formation energy was checked against a measurement. In r²SCAN+rVV10, and mostly in Mo and W dichalcogenides, a cell about twice as large moved formation energies and levels by 0.02 eV on average (under 1% of the mean energy or gap), though a shallow carrier's can move by 0.2. In that functional VASP repeated 49 formation energies to 0.02 eV on average (0.7% of their mean size), and 99 levels to under 0.01 eV (0.3% of the gap). In 59 cases from across this kind, a search with three times the starts found an HSE06 state that was over 0.1 eV lower (4% of a typical gap) at 10 of 195 charges, by up to 0.85 eV, though at none in a Mo or W dichalcogenide.", "definitions": "A defect counts as named while its guests stay near their sites and no other atom leaves its own by most of a bond. Other defects of the same atoms, such as swaps, weren't searched in full. Charge transition levels are thermodynamic, between the lowest shapes and spins found at each charge, and include the weakly screened energy of charging a sheet in vacuum. Of the band gaps, only the screened hybrid's and G₀W₀'s have that energy too, so a level just beyond another method's edge (a negative depth) can be inside a free sheet's gap. The screened hybrid's depths can be a few tenths of an eV too large, as its gap is mostly wider than G₀W₀'s and lacks spin–orbit coupling. A substrate or a dielectric would narrow the gap, and make donors and acceptors shallower. A carrier spreads over the cell if its mean weight on the outer half of the atoms is over 60% of that on all. A charge that is only such a carrier isn't counted, and a method that doesn't hold a charge has no value for its levels. A defect that is positive at mid-gap acts as a donor, and one that is negative as an acceptor, while a neutral one may still be a deep trap. There two charges are given where a level lies within 0.1 eV, and a neutral defect's spread carrier counts as given up. The screening length is 2π times the in-plane polarisability. One-electron levels are Kohn–Sham eigenvalues above that method's valence band, aligned by the far atoms with no charge correction. They're among the ten bands on either side of the last filled one, less those that spread over the cell. Without spin or spin–orbit coupling each holds two electrons. HSE06's solid reservoirs have r²SCAN+rVV10's cells, which are scaled to its own minimum unless they hold layers, chains or molecules. In a limit that is rich in one of the host's elements, the monolayer sets the other's, and no further compound is considered. A method in which the monolayer is unstable against its elements has no such limits. Heights count from the bent sheet, and nearest atoms are in Å from the defect's middle, with z along the normal. Moments are Hirshfeld's. A small v is a vacancy.", "notes": ["At the charge +2, r²SCAN+rVV10 didn't hold a further hole at the defect.", "At the charge +1, r²SCAN+rVV10 didn't hold a further hole at the defect.", "At the charge -2, r²SCAN+rVV10 didn't hold a further electron at the defect."], "host_values": {"lattice_constants_Å": {"HSE06": [3.287], "r²SCAN+rVV10": [3.299], "rev-vdW-DF2": [3.304]}, "bonds_in_HSE06_Å": {"W–Se": [2.52]}, "band_gap_eV": {"HSE06": 2.08, "screened hybrid": 2.58, "r²SCAN+rVV10": 1.7, "rev-vdW-DF2": 1.6, "r²SCAN+rVV10 with spin–orbit coupling": 1.41, "G₀W₀ from r²SCAN, on HSE06's structure": 2.35}, "valence_band_from_the_vacuum_eV": {"HSE06": -5.47, "screened hybrid": -5.77, "r²SCAN+rVV10": -5.34, "rev-vdW-DF2": -5.31, "r²SCAN+rVV10 with spin–orbit coupling": -5.09}, "static_screening_length_in_r²SCAN+rVV10_Å": 44.1, "formation_energy_eV_per_formula_unit": {"HSE06": -1.94, "r²SCAN+rVV10": -1.62, "rev-vdW-DF2": -1.48}}, "formation_energy_when_neutral_eV": {"from solid Te (P3_121) and solid Se (P3_121)": {"HSE06": 1.7, "r²SCAN+rVV10": 1.77, "rev-vdW-DF2": 1.66}, "on the two limits": "They are lower bounds, since a guest's own compounds with the host's elements may form first, which can raise them by several eV.", "W-rich, with Te from solid Te (P3_121)": {"HSE06": -0.25, "r²SCAN+rVV10": 0.15, "rev-vdW-DF2": 0.18}, "Se-rich, with Te from solid Te (P3_121)": {"HSE06": 1.7, "r²SCAN+rVV10": 1.77, "rev-vdW-DF2": 1.66}}, "energy_to_part_it_into_its_two_neutral_defects_eV": {"HSE06": 0.0, "r²SCAN+rVV10": 0.0, "rev-vdW-DF2": -0.01}, "charge_with_the_Fermi_level_at_mid_gap": {"HSE06": "0", "screened hybrid": "0", "r²SCAN+rVV10": "0", "rev-vdW-DF2": "0"}, "charges_stable_within_the_gap": {"HSE06": [0], "screened hybrid": [0]}, "charge_transition_levels": [{"transition": "(0/-1)", "from_the_vacuum_eV": {"HSE06": -3.1, "screened hybrid": -3.16}, "above_the_valence_band_eV": {"HSE06": 2.38, "screened hybrid": 2.61}, "below_the_conduction_band_eV": {"HSE06": -0.3, "screened hybrid": -0.03}}], "agreement_of_the_methods": "HSE06, r²SCAN+rVV10 and rev-vdW-DF2 agree on the sign of the formation energy from the elements, and span 0.11 eV, or 6% of the largest. HSE06, screened hybrid, r²SCAN+rVV10 and rev-vdW-DF2 agree on its charge at mid-gap. From the vacuum, the 2 functionals' (0/-1) levels span 0.06 eV, or 3% of HSE06's gap.", "states": [{"charge": 0, "method": "HSE06", "net_spin_μB": 0, "structure": "One Te lies 0.19 Å outwards from a site of Se, with 3 W at 2.70 Å. One Te lies 0.19 Å outwards from a site of Se, with 3 W at 2.70 Å. The two sites are 3.32 Å apart, one above the other. The Te and the other Te are 3.70 Å apart.", "Bader_charges_e": ["Te -0.26", "Te -0.26"], "one_electron_levels_in_the_gap_eV": {"HSE06": [], "r²SCAN+rVV10 with spin–orbit coupling": []}, "nearest_atoms": ["Te 0.00 0.00 1.85", "Te 0.00 0.00 -1.85", "W 0.00 -1.96 -0.01", "W -1.70 0.98 0.00", "W 1.70 0.98 0.00", "Se 3.32 0.00 1.66", "Se 1.66 2.88 1.66", "Se -1.66 2.88 1.66", "Se 1.66 -2.88 1.66", "Se -3.32 0.00 1.66", "Se -3.32 0.00 -1.67", "Se 1.66 -2.87 -1.67", "Se 3.32 0.00 -1.66", "Se -1.66 -2.88 1.66", "Se -1.66 -2.88 -1.67", "Se -1.66 2.88 -1.66", "Se 1.66 2.88 -1.66"]}, {"charge": -1, "method": "HSE06", "net_spin_μB": 1, "structure": "One Te lies 0.13 Å outwards from a site of Se, with 3 W at 2.70 and 2.72 (×2) Å. One Te lies 0.13 Å outwards from a site of Se, with 3 W at 2.70 and 2.72 (×2) Å. The two sites are 3.32 Å apart, one above the other. The Te and the other Te are 3.58 Å apart.", "largest_moments_μB": ["W 0.32", "W 0.32", "W -0.11", "W 0.08", "W 0.08"], "Bader_charges_e": ["Te -0.29", "Te -0.30"], "one_electron_levels_in_the_gap_eV": {"HSE06": ["1.71: up, filled, 67% on W, 29% on Se, 5% on Te", "0.17: down, filled, 70% on W, 27% on Se"]}, "charge_correction_eV": 0.73, "nearest_atoms": ["Te 0.00 0.00 1.79", "Te 0.00 0.00 -1.79", "W 0.00 -2.02 0.00", "W 1.82 0.94 0.00", "W -1.82 0.94 0.00", "Se -1.66 2.84 1.66", "Se -1.66 2.84 -1.66", "Se 1.66 2.84 1.66", "Se 1.66 2.84 -1.66", "Se 1.66 -2.91 1.66", "Se 1.66 -2.91 -1.66", "Se -1.66 -2.91 1.66", "Se -1.66 -2.91 -1.66", "Se 3.35 -0.07 1.70", "Se 3.35 -0.07 -1.70", "Se -3.35 -0.07 1.70", "Se -3.35 -0.07 -1.70"]}], "run_times": ["r²SCAN+rVV10 single point in our DFT code (48 atoms): 18 s on 4 vCPUs (AMD EPYC).", "r²SCAN+rVV10 rough relaxations of the search, up to eight in turn, in our DFT code, 15 runs (48 atoms): 40 to 938 s each on 4 vCPUs (AMD EPYC 9755).", "relaxations with a learned potential, and not DFT (48 atoms): 6 s on one shared H100.", "r²SCAN+rVV10 single point in our DFT code, 3 runs (108 atoms): 36 to 79 s each on 16 vCPUs (AMD EPYC, AMD EPYC 9755).", "r²SCAN+rVV10 relaxation in our DFT code, 7 runs (108 atoms): 126 to 383 s each on 16 vCPUs (AMD EPYC 9755).", "HSE06 single point in our DFT code (108 atoms): 14 s on one H200.", "HSE06 relaxation in our DFT code, 3 runs (108 atoms): 15 to 30 s each on one H100.", "HSE06 search for a lower electronic state in our DFT code, 2 runs (108 atoms): 50 to 51 s each on one H100.", "r²SCAN+rVV10 search for a lower electronic state in our DFT code (108 atoms): 682 s on 16 vCPUs (AMD EPYC 9755).", "screened hybrid single point in our DFT code (108 atoms): 24 s on one H100.", "screened hybrid single point with a search for a lower electronic state in our DFT code, 2 runs (108 atoms): 41 to 124 s each on one H100.", "rev-vdW-DF2 single point in our DFT code (108 atoms): 27 s on 16 vCPUs (AMD EPYC).", "rev-vdW-DF2 relaxation with a search for a lower electronic state in our DFT code, 2 runs (108 atoms): 67 to 315 s each on 16 vCPUs (AMD EPYC 9755, Intel Xeon 6975P-C).", "r²SCAN+rVV10 spin–orbit single point in our DFT code (108 atoms): 14 s on one H100.", "r²SCAN+rVV10 spin–orbit single point with a search for a lower electronic state in our DFT code (108 atoms): 20 s on one H100."]}